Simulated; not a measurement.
{"film": "amorphous InGaZnO₄", "defect": "one added H", "method": "Plane-wave PAW DFT in VASP 6.6.1, with the potentials In_d, Ga_d_GW, Zn, O and H, at 450 eV, in a periodic amorphous cell of about 72 metal atoms, made self-consistent at the one k-point (¼, ¼, ¼). Each run begins with a rough one in PBEsol, which in a charged cell gives a BRMIX warning, as it starts from neutral atoms. Every run is a single point at a structure that r²SCAN relaxed in our DFT code, in a cell that a learned potential had quenched. A defect's structure is a minimum from a search about one site. It needn't be the lowest there, nor its charge the stable one. The cell has one defect for about 100 O, and a uniform background cancels any charge. Its O are matched to the perfect film's by the least movement, which also names any vacant site, and a distance from the defect is from the nearest of that site and its H. r²SCAN and LAK are meta-GGAs, and HSE06 is a screened hybrid. A quadrupole coupling, as NMR sees it, is C_Q = eQV_zz/h, where V_zz is the largest principal value in size of the electric field gradient at the nucleus, with the atoms at rest and no spin. η is that tensor's asymmetry, from 0 to 1, and near 1 the sign of C_Q means little. Q is 2.85783 for ²H, −25.58 for ¹⁷O, 772 for ¹¹⁵In, 107 for ⁷¹Ga and 122 for ⁶⁷Zn, in mb (Pyykkö, Mol. Phys. 116, 1328, 2018), the last good to 8%. The cores are frozen, so their polarisation is left out. The atoms described are any H, any hydroxyl's O, the nearest metal to any H on metal and, where electrons are trapped, the nearby metal or pair of metals whose spheres gain most s electrons in r²SCAN. Beside an H, those must also match the metals that hold the electrons in our DFT code. If that leaves no O or no metal, the most changed one is added, which is that within 4 Å whose 1s level the defect moves most, up or down. In, Ga and Zn count as bonded to O within 2.65, 2.35 and 2.5 Å, and to H within 2.45, 2.2 and 2.25, and H to O within 1.3.", "film's_making": "The film is modelled by 8 cubic, periodic and stoichiometric cells of 168 atoms, with no surface and no hydrogen of their own. A learned potential cooled each from a melt, at 10 K/ps from 1,900 to 700 K, at no pressure. r²SCAN relaxed the cells to zero pressure, though a cube keeps a shear stress of about 1 GPa, and aged them: it put a vacancy (neutral, and +2) or a proton at each O, or a hydride beside each metal atom, relaxed, undid that and relaxed again, and kept any form that was over 0.04 eV lower with no O–O or metal–metal bond. A wider search can still find lower ones. A sputtered or ALD film isn't made so, and its structure may differ.", "known_errors": "Against PySCF's r²SCAN with all electrons in 11 small molecules, the gradients at In, Ga and Zn were on average 10 to 12% too small with the usual potentials, and 2 to 4% with semicore ones, which free the next s and p shells. With either they were about 4% too small at O, and 3% too large at H. In four cells of amorphous InGaZnO₄, semicore potentials raised In's by 10%, Ga's by 9% and Zn's by 4%. No value here is corrected for that. In five defects' cells with the usual potentials, a cutoff of 600 eV or four k-points moved an element's in r²SCAN by under 1% on average. No larger cell was tried, and no second code has repeated a film.", "lab_check": "Against seven measured couplings of Zn, Ga and O in crystalline oxides and hydroxides, r²SCAN's median miss was 20%, which misses our bar of 15%, LAK's 20% and HSE06's 18%. r²SCAN's were 20 to 26% too small at three Ga, 43% at the one Zn, and up to 17% too large at three O. With semicore potentials, which we tried afterwards, its median miss was 18%. We found none at In or H, or in a film.", "series": "Quadrupole couplings: added H atoms in amorphous InGaZnO₄", "cell": {"name": "cell 3, site 110", "atoms_with_no_defect": "In24 Ga24 Zn24 O96", "side_Å": 12.92, "film's_density_g/cm³": 5.84}, "charge": "+1", "hydrogen_is": "a hydroxyl", "atoms_within_4_Å_of_the_defect_or_described_below,_by_their_numbers_in_this_cell,_xyz_in_Å": "H 168: 0.00 0.00 0.00; O 118: 0.93 0.31 0.25; O 84: -1.38 -0.54 -0.32; Ga 43: 1.66 -0.48 1.81; In 12: 2.35 -0.35 -1.12; In 18: -1.74 -1.26 1.69; O 98: -0.03 -0.67 2.68; In 4: -2.63 1.12 -0.26; Ga 24: -1.51 -2.19 -1.25; O 134: 0.31 -2.64 -1.40; O 137: 1.09 -0.14 -2.88; O 110: -1.79 2.59 0.87; Zn 52: -0.33 1.10 -3.07; O 77: -1.89 1.84 -2.21; O 130: 3.44 -0.22 0.67; O 153: -1.82 -3.01 0.52; O 143: -3.27 0.23 1.69; O 165: 2.43 -2.18 1.87; O 111: -2.38 -1.32 -2.86; Zn 62: -0.59 3.95 0.09; O 131: 2.22 0.52 3.28", "about_this_form": ["The film doesn't go back once this defect is undone, so its changes include a lasting rearrangement."], "nuclei": [{"nucleus": "²H of atom 168", "is": "a hydroxyl's H", "neighbours_(and_how_many_O_each_metal_has)": "nearest O at 1.013 and 1.51 Å; its O has Ga at 1.89 Å (5 O), In at 2.08 Å (5 O)", "C_Q_MHz": {"r²SCAN": 0.161, "LAK": 0.157, "HSE06": 0.16}, "η": {"r²SCAN": 0.07, "LAK": 0.08, "HSE06": 0.07}}, {"nucleus": "¹⁷O of atom 118", "is": "a hydroxyl's O", "neighbours_(and_how_many_O_each_metal_has)": "Ga at 1.89 Å (5 O), In at 2.08 Å (5 O); H at 1.013 Å", "from_the_defect_Å": 1.01, "in_the_perfect_film": "Ga at 1.83 Å (5 O), In at 2.08 Å (6 O), In at 2.25 Å (6 O)", "moved_from_there_Å": 0.81, "in_the_perfect_film_in_r²SCAN": {"C_Q_MHz": 3.33, "η": 0.66}, "C_Q_MHz": {"r²SCAN": 3.66, "LAK": -3.71, "HSE06": 3.8}, "η": {"r²SCAN": 0.98, "LAK": 0.86, "HSE06": 0.94}}, {"nucleus": "⁷¹Ga of atom 43", "is": "the most changed metal within 4 Å", "neighbours": "O at 1.86, 1.87, 1.89, 1.92 and 2.13 Å; nearest metal Ga at 2.88 Å", "from_the_defect_Å": 2.5, "in_the_perfect_film": "O at 1.83, 1.86, 1.87, 2.04 and 2.06 Å; nearest metal Ga at 2.82 Å", "moved_from_there_Å": 0.22, "in_the_perfect_film_in_r²SCAN": {"C_Q_MHz": -21.3, "η": 0.62}, "C_Q_MHz": {"r²SCAN": 9.2, "LAK": 9.2, "HSE06": 9.4}, "η": {"r²SCAN": 0.31, "LAK": 0.3, "HSE06": 0.29}}], "other_atoms_within_4_Å": {"columns": "the atom (and its neighbours), its distance from the defect in Å, C_Q in MHz in the perfect film in r²SCAN, the same here in r²SCAN, LAK and HSE06, and η here in r²SCAN", "rows": ["O 84 (In2Ga) 1.52 5.41 -2.66 -2.51 -2.78 0.73", "In 12 (5 O, was 6 O) 2.62 401 344 338 364 0.58", "In 18 (5 O, was 6 O) 2.73 -208 113 111 118 0.33", "O 98 (In2Ga, was In2GaZn) 2.77 -1.43 4.42 4.04 4.70 0.22", "In 4 (5 O) 2.87 -280 -204 -201 -218 0.58", "Ga 24 (5 O) 2.94 17.8 -10.4 -10.5 -10.7 0.95", "O 134 (Ga2Zn, was InGa2Zn) 3.00 3.11 4.54 4.21 4.75 0.83", "O 137 (InZn3) 3.08 1.42 -1.09 -0.96 -1.15 0.37", "O 110 (In2Zn) 3.27 5.59 5.58 5.04 5.90 0.14", "Zn 52 (4 O) 3.28 -24.5 -29.0 -29.3 -30.5 0.70", "O 77 (In3Zn) 3.44 -1.61 -1.51 -1.47 -1.45 0.79", "O 130 (InGa2) 3.51 -4.12 -3.03 -2.76 -3.23 0.91", "O 153 (InGaZn2, was InGa2Zn) 3.55 1.93 2.47 -2.30 2.61 0.93", "O 143 (In3Ga) 3.69 2.66 2.68 2.54 2.78 0.84", "O 165 (Ga3) 3.76 5.02 4.90 4.52 5.11 0.36", "O 111 (InGa2) 3.95 3.03 4.46 4.17 4.67 0.47", "Zn 62 (4 O) 3.99 13.2 13.1 13.5 13.8 0.49", "O 131 (In2Ga2) 4.00 -1.78 -1.63 -1.52 -1.74 0.64"]}, "run_times": ["r²SCAN ground state, with core levels and field gradients, in VASP, 2 runs (168 to 169 atoms): 440 to 908 s each on 16 vCPUs (AMD EPYC).", "LAK ground state, with core levels and field gradients, in VASP (169 atoms): 1,064 s on 16 vCPUs (AMD EPYC).", "HSE06 ground state, with core levels and field gradients, in VASP (169 atoms): 4,452 s on 16 vCPUs (AMD EPYC)."]}